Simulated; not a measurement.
{"formula": "Ba2YTaO6", "space_group": "Fm-3m", "property": "relaxed structure and ground state", "method": {"name": "PBEsol", "program": "dft", "in_general": "The crystal is relaxed with density functional theory in a plane-wave PAW code, using PBEsol, a GGA functional, with spin. DFT starts from a learned potential's guess (PET-MAD or PET-OMat) where that lies near the starting structure, and from the starting structure too where the guess goes far. A few collinear magnetic orders are tried wherever a moment survives, and the relaxation keeps the starting symmetry unless such an order lowers it. All this is at 0 K, for perfectly ordered crystals, without zero-point energy, spin–orbit coupling, a Hubbard U or long-range dispersion forces."}, "values": {"volume_Å3_per_atom": 14.88, "density_g_per_cm3": 7.15, "formation_energy_eV_per_atom": -3.263, "band_gap_eV": 3.45, "least_direct_gap_eV": 3.45, "magnetic_order": "none"}, "structure": {"cell": {"a": 8.412}, "sites": [["Ba", "8c", 0.25, 0.25, 0.25], ["Y", "4a", 0, 0, 0], ["Ta", "4b", 0.5, 0.5, 0.5], ["O", "24e", 0.2635, 0, 0]], "relaxed_in": "PBEsol", "starting_structure": "a calculated one from the Materials Project", "before_relaxation": {"space_group": "Fm-3m", "cell": {"a": 8.545}, "sites": [["Ba", "8c", 0.25, 0.25, 0.25], ["Y", "4a", 0, 0, 0], ["Ta", "4b", 0.5, 0.5, 0.5], ["O", "24e", 0.2644, 0, 0]]}}, "notes_on_the_results": {"notes": ["Relaxed Ba₂YTaO₆: space group Fm-3m, 10 atoms in the primitive cell, 14.88 Å³ per atom, 7.15 g/cm³", "Neighbours: Ba has 12 O at 2.98 Å [BaO₁₂ cuboctahedron]. Y has 6 O at 2.22 Å [YO₆ octahedron]. Ta has 6 O at 1.99 Å [TaO₆ octahedron]. O has 1 Ta at 1.99 Å, 1 Y at 2.22 Å and 4 Ba at 2.98 Å. The shortest Ba–Y distance is 3.64 Å and Ba–Ta 3.64 Å.", "Formation energy: −3.263 eV per atom, from bcc Ba (space group Im-3m), hcp Y (space group P6_3/mmc), bcc Ta (space group Im-3m) and O₂ molecules.", "Magnetism: no moments survive from a start with parallel spins.", "Band gap (PBEsol): 3.45 eV, direct, at Γ."]}, "run_times": {"this_calculation": ["The learned potential PET-MAD, first guess at the structure, which DFT may not use (10 atoms): 11 s on 4 vCPUs (Intel Xeon).", "PBEsol single point, 2 runs (10 atoms): 5 s (4×4×4 k-mesh, spin-polarised) and 6 s (7×7×7 k-mesh) on 4 vCPUs (Intel Xeon).", "PBEsol relaxation (10 atoms, 4×4×4 k-mesh, 5 steps): 7 s on 4 vCPUs (Intel Xeon).", "PBEsol single point with band energies, 2 runs (10 atoms, 4×4×4 k-mesh): 4 s (bands at 2 k-points) and 6 s (bands at 32 k-points) on 4 vCPUs (Intel Xeon).", "Together these used 2.6 vCPU-minutes."]}}